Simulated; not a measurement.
{"formula": "Ba6PN2F3", "space_group": "C2/m", "property": "spin–orbit splittings at the band edges", "method": {"name": "r²SCAN with spin–orbit coupling", "program": "dft", "known_error": "In our tests on 11 semiconductors with no atom heavier than tellurium, r²SCAN's split-off energies were typically 5% under the measured ones (in Carrier and Wei, arXiv:cond-mat/0403409), while its gaps are usually too narrow, and its spin splittings have had only one test against measurement (Sakano et al., arXiv:1205.3005)."}, "notes": ["The bands, and so the gap, were made self-consistent with spin–orbit coupling, with no atom moved.", "The crystal has an inversion, which with time reversal keeps every level twofold, so no band's spins are split.", "Coordinates of k are in the reciprocal axes of the conventional cell.", "The remaining notes are on the crystal's structure and ground state.", "The gap in r²SCAN+rVV10 is typically 20 to 30% too narrow, by our tests."], "values": {"r²SCAN_gap_without_the_coupling_eV": 1.28, "r²SCAN_gap_with_the_coupling_eV": 1.28, "valence_top_at": "zone-boundary point k = (0, 1, 0)", "conduction_bottom_at": "zone-boundary point k = (0, 1, 0)", "valence_spin_splitting_meV": 0, "valence_spin_splitting_coefficient_α_eV_Å": 0, "conduction_spin_splitting_meV": 0, "conduction_spin_splitting_coefficient_α_eV_Å": 0}, "structure": {"cell": {"a": 7.175, "b": 12.469, "c": 7.025, "beta": 110.8}, "sites": [["Ba", "4i", 0.281, 0, 0.7531], ["Ba", "8j", 0.2325, 0.3162, 0.7658], ["P", "2a", 0, 0, 0], ["N", "4g", 0, 0.3313, 0], ["F", "2d", 0, 0.5, 0.5], ["F", "4h", 0, 0.1622, 0.5]], "relaxed_in": "r²SCAN+rVV10", "starting_structure": "a calculated one from the Alexandria database"}, "ground_state": {"method": "r²SCAN+rVV10", "program": "dft", "energy_above_hull_meV_per_atom": 61, "magnetic_order": "none"}, "notes_on_the_results": {"notes": ["Without the coupling, neither edge is a threefold level that lies clear of the other bands, so no split-off energy is given."]}, "run_times": {"this_property": ["r²SCAN single point, 2 runs (12 atoms): 9 s (36 k-points) and 18 s (135 k-points) on 4 vCPUs (AMD EPYC).", "r²SCAN single point with band energies (12 atoms, 36 k-points, bands at 80 k-points): 8 s on 16 vCPUs (AMD EPYC).", "r²SCAN single point with band energies (12 atoms, 36 k-points, bands at 43 k-points): 19 s on 4 vCPUs (AMD EPYC).", "r²SCAN+SOC single point with band energies (12 atoms, 36 k-points, with a search for the band edges over many further k-points): 33 s on 16 vCPUs (Intel Xeon).", "Together these used 14 vCPU-minutes."]}}